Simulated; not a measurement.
{"formula": "MgZr2Zn3", "space_group": "P4/mmm", "property": "magnetic moments under pressure", "method": {"name": "r²SCAN, from cells of slightly less and more volume with the shape and atoms relaxed, at 0 K", "program": "dft", "known_error": "In our tests of r²SCAN on three strongly magnetic metals, the net moment's fall with pressure was within 12% of the measured one in two of them, but three times too small in YFe₂, and in 29 crystals whose d ln m/d ln V was 1 or more, another meta-GGA found no magnetic order in half, and typically differed by a factor of two in the rest."}, "caution": "The crystal's structure or ground state is in some doubt; see the notes after the results.", "structure": {"cell": {"a": 3.091, "c": 11.278}, "sites": [["Mg", "1a", 0, 0, 0], ["Zr", "2g", 0, 0, 0.3288], ["Zn", "1d", 0.5, 0.5, 0.5], ["Zn", "2h", 0.5, 0.5, 0.1576]], "relaxed_in": "r²SCAN", "starting_structure": "a calculated one from the Alexandria database"}, "values": {"log_moment_slope_with_log_volume": null, "hydrostatic_bulk_modulus_GPa": 81.2}, "ground_state": {"method": "r²SCAN", "program": "dft", "energy_above_hull_meV_per_atom": 60, "magnetic_order": "ferromagnetic", "kind_of_order_is_decided_in_this_method": false}, "notes_on_the_results": {"notes": ["With 2% less and more volume (steps of 0.02 in ln V), and the shape and atoms relaxed, in the same magnetic order, the pressure changes by +1.59 and −1.66 GPa, which is a bulk modulus of 81.2 GPa. Each 1% of volume changes a by 0.34% and c by 0.31%.", "The moments are lost when squeezed, so no slope is given. From the squeezed cell to the stretched one, the integral of the spin density's size is 0.000, 0.148 and 0.155 μB per atom.", "The remaining notes are on the crystal's structure and ground state.", "The magnetic order is undecided, since the lowest states are too close to rank with confidence. DFT often gives a metal weak moments that the real one lacks, so this one's may not be real."]}, "run_times": {"this_property": ["r²SCAN relaxation in a fixed cell, 9 runs (6 atoms, 768 k-points, spin-polarised): from 12 s (2 steps) to 22 s (1 step) on 16 vCPUs (AMD EPYC), summing to 2.5 min."]}}